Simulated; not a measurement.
{"formula": "Sr4Sn5Si2", "space_group": "P2/m", "property": "orbital make-up of the electronic states", "method": {"name": "r²SCAN, with Löwdin's projections of the states", "program": "our DFT code", "known_error": "In our tests on 61 crystals, our DFT code and VASP agreed within 0.05 eV on a centre and 1 point on a share nine times in ten, but another choice of orbitals often changes a share by 10 to 60% of itself, and typically moves a centre by 0.1 eV, or by 0.3 for an early metal's d and 0.7 for a metal's p."}, "notes": ["Our DFT code projects the states on free atoms' orbitals, made orthogonal by Löwdin's method, and our own script averages over energy, so counts and shares are approximate.", "A shell's centre is the mean energy of the middle 80% of its filled states, over all its element's atoms, and its marks are the means around their 10% and 90% points. Its count includes its share of the bonds, so a formally empty shell has one too.", "Energies are from the Fermi level, and states are counted down to −17 eV. A shell may have gaps between its marks, so its centre is a mean and needn't be a level. Weight in a distant band can pull a mark far out, and the centre too.", "Densities of states are of both spins, and are converged to about 5%, except beside narrow peaks and in dips. Those at the Fermi level are averaged over about 0.1 eV, so beside a steep edge they take in its tail.", "The rest of the states lies in shells that aren't named, such as most elements' outer s, or in no orbital, as between the atoms. Most metals' empty p shells aren't projected on, so their neighbours' counts and shares take in part of that weight.", "The empty d shell of Sr is projected on for the shares, and not for the counts.", "The d shell of Sr is wide enough to take in part of the neighbours' states, so its weight at the Fermi level can be too high.", "These states are calculated without spin–orbit coupling, which would split Sn 5p."], "structure": {"cell": {"a": 7.726, "b": 4.857, "c": 8.806, "beta": 90.54}, "sites": [["Sr", "2m", 0.2507, 0, 0.6134], ["Sr", "2m", 0.2816, 0, 0.1364], ["Sn", "1b", 0, 0.5, 0], ["Sn", "2n", 0.0819, 0.5, 0.35], ["Sn", "2n", 0.3775, 0.5, 0.8695], ["Si", "2n", 0.4244, 0.5, 0.383]], "relaxed_in": "r²SCAN", "starting_structure": "a calculated one from the Alexandria database"}, "values": {"filled_shells": {"Sn 5s": {"electrons_per_atom": 1.6, "centre_eV": -7.24, "lower_mark_eV": -9.5, "upper_mark_eV": -2.7}, "Sn 5p": {"electrons_per_atom": 3.1, "centre_eV": -2.42, "lower_mark_eV": -6.3, "upper_mark_eV": -0.7}, "Si 3p": {"electrons_per_atom": 3.3, "centre_eV": -3.21, "lower_mark_eV": -7.6, "upper_mark_eV": -0.9}}, "states_at_the_fermi_level_per_eV_per_atom": 0.43, "mean_states_per_eV_per_atom_in_ranges_from_the_fermi_level": {"−1.5 to 0 eV": 0.45, "−0.3 to 0 eV": 0.4, "0 to 0.3 eV": 0.42, "0 to 1.5 eV": 0.47}, "shares_at_the_fermi_level_percent": {"Sn 5p": 39, "Sr 4d": 35, "Si 3p": 12, "Sn 5s": 6, "the rest": 7}, "states_at_the_fermi_level_per_eV_per_atom_of_its_element": {"Sr 4d": 0.42, "Sn 5s": 0.06, "Sn 5p": 0.37, "Si 3p": 0.3}}, "ground_state": {"method": "r²SCAN", "program": "our DFT code", "energy_above_hull_meV_per_atom": 70, "magnetic_order": "none"}, "notes_on_the_results": {"notes": ["Within 1.5 eV of the Fermi level the density of states, per eV and atom and averaged over about 0.1 eV, is highest (0.62) at −1.15 eV. Within 1.5 eV of the Fermi level it is lowest (0.29) at −0.45 eV."]}, "run_times": {"this_property": ["Our DFT code, r²SCAN single point with density of states, 2 runs (11 atoms, 140 k-points, 1,008-point k-mesh for the density of states): 48 to 56 s each on 16 vCPUs (AMD EPYC).", "Of these, the runs added for the analysis of the shells (methods run: r²SCAN) used 13 vCPU-minutes.", "Of these, the runs added for the analysis of the Fermi level (methods run: r²SCAN) used 15 vCPU-minutes.", "A calculation may also rest on runs that weren't added for it."]}}